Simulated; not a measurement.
{"formula": "FeSe2", "space_group": "Pnnm", "property": "orbital make-up of the electronic states", "method": {"name": "r²SCAN, with Löwdin's projections of the states", "program": "our DFT code", "known_error": "In our tests on 61 crystals, our DFT code and VASP agreed within 0.05 eV on a centre and 1 point on a share nine times in ten, but another choice of orbitals often changes a share by 10 to 60% of itself, and typically moves a centre by 0.1 eV, or by 0.3 for an early metal's d and 0.7 for a metal's p."}, "notes": ["Our DFT code projects the states on free atoms' orbitals, made orthogonal by Löwdin's method, and our own script averages over energy, so counts and shares are approximate.", "A shell's centre is the mean energy of the middle 80% of its filled states, over all its element's atoms, and its marks are the means around their 10% and 90% points. Its count includes its share of the bonds, so a formally empty shell has one too.", "Energies are from the valence-band top, and states are counted down to −12 eV, or −17 for Se 4p. A shell may have gaps between its marks, so its centre is a mean and needn't be a level. Weight in a distant band can pull a mark far out, and the centre too.", "The shares of the highest filled and the lowest empty state are means over any states that are degenerate with them. Those within 0.3 eV can differ, since a flatter band nearby can outweigh that state.", "The rest of the states lies in shells that aren't named, such as most elements' outer s, or in no orbital, as between the atoms. Most metals' empty p shells aren't projected on, so their neighbours' counts and shares take in part of that weight.", "These states are calculated without spin–orbit coupling, which would split Se 4p."], "values": {"filled_shells": {"Fe 3d": {"electrons_per_atom": 6.9, "centre_eV": -1.4, "lower_mark_eV": -4.0, "upper_mark_eV": -0.5}, "Se 4p": {"electrons_per_atom": 4.3, "centre_eV": -4.21, "lower_mark_eV": -6.9, "upper_mark_eV": -1.7}}, "shares_within_0.3_eV_of_the_valence_band_top_percent": {"Fe 3d": 69, "Se 4p": 28, "the rest": 4}, "shares_within_0.3_eV_of_the_conduction_band_bottom_percent": {"Fe 3d": 67, "Se 4p": 23, "the rest": 10}, "shares_of_the_highest_filled_state_percent": {"Se 4p": 53, "Fe 3d": 43, "the rest": 4}, "shares_of_the_lowest_empty_state_percent": {"Fe 3d": 84, "Se 4p": 7, "the rest": 10}}, "structure": {"cell": {"a": 4.783, "b": 5.759, "c": 3.583}, "sites": [["Fe", "2a", 0, 0, 0], ["Se", "4g", 0.2134, 0.3697, 0]], "relaxed_in": "r²SCAN", "starting_structure": "a measured one from the Crystallography Open Database"}, "ground_state": {"method": "r²SCAN", "program": "our DFT code", "energy_above_hull_meV_per_atom": 21, "magnetic_order": "none"}, "notes_on_the_results": {"notes": ["The remaining notes are on the crystal's structure and ground state.", "At its size, the gap in r²SCAN is typically 20 to 40% too narrow, by our tests, and can be under half the real one."]}, "run_times": {"this_property": ["Our DFT code, r²SCAN single point with density of states (6 atoms, 240 k-points, 1,920-point k-mesh for the density of states): 13 s on 16 vCPUs (Intel Xeon)."]}}